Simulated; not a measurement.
{"formula": "Sr2Mg6Au3", "space_group": "P-62m", "property": "relaxed structure and formation energy", "method": {"name": "r²SCAN", "program": "our DFT code", "known_error": "On alloys and other crystals with few anions or none in our tests, it missed measured formation enthalpies by 0.05 eV per atom and volumes by 1.5% on average. Its competing phases and elements may have used any of our builds. Put on one zero, their energies agreed within 0.13 meV per atom in nine of ten, but about one magnetic run in fifty ended in another state."}, "notes": ["A learned potential took the relaxation's first steps, and DFT finished it. No distortion of lower symmetry was looked for, except any that an order of spins or orbitals brings, so the crystal may be unstable against one.", "The values with spin–orbit coupling rest on a further run, with no atom moved. All the others leave it out. In our tests on six compounds, our DFT code and VASP differed by 0.01 eV per atom on average in the coupling's effect on the formation energy.", "The hull is built from a list of measured and predicted phases of these elements, in the same method. Most of those were relaxed by a learned potential and then loosely by DFT, which in a few left the potential's cell as it was.", "In our tests the cohesive energies of 22 transition metals missed by 0.4 eV per atom on average, and a compound carries its elements' errors in proportion.", "The states at the Fermi level are averaged over about 0.1 eV.", "A label such as Mg1 counts that element's sites, in the structure's order.", "The formation energy is relative to fcc Sr (ferromagnetic in r²SCAN, unlike the real metal; the moments lower that metal by about 8 meV per Sr atom), hcp Mg and fcc Au.", "Our list of phases has no other structure of this formula, so none was compared."], "values": {"formation_energy_eV_per_atom": -0.425, "energy_above_hull_meV_per_atom": 100, "cohesive_energy_eV_per_atom": 2.62, "band_gap_eV": 0.0, "states_at_fermi_level_per_eV_per_atom": 0.49, "unenhanced_sommerfeld_coefficient_mJ_per_K2_per_mol_of_atoms": 1.15, "density_g_per_cm3": 5.48, "volume_Å3_per_atom": 25.14, "magnetic_order": "none", "formation_energy_with_spin_orbit_eV_per_atom": -0.437, "band_gap_with_spin_orbit_eV": 0.0, "states_at_fermi_level_with_spin_orbit_per_eV_per_atom": 0.48, "dimensions_of_bonding": 3, "is_polar": false, "nearest_neighbours_Å": {"Mg–Au": 2.67, "Sr–Au": 3.46}, "neighbours": {"Sr": "6 Au at 3.46 Å and 9 Mg (3 at 3.49 and 6 at 3.74 Å)", "Mg1": "2 Au at 2.67 Å (113° apart), 6 Mg (2 at 3.01 and 4 at 3.14 Å) and 2 Sr at 3.49 Å", "Mg2": "3 Au (1 at 2.75 and 2 at 2.93 Å), 4 Mg at 3.14 Å and 4 Sr at 3.74 Å", "Au": "5 Mg (2 at 2.67, 1 at 2.75 and 2 at 2.93 Å) and 4 Sr at 3.46 Å"}, "lowest_mixture_of_other_formulas": [{"formula": "SrMg4Au2", "space_group": "P4_2/mnm", "share_of_atoms": 0.636, "formation_energy_eV_per_atom": -0.538, "structure_is_from": "Alexandria"}, {"formula": "SrMg2Au", "space_group": "Cmcm", "share_of_atoms": 0.364, "formation_energy_eV_per_atom": -0.503, "structure_is_from": "OQMD"}], "energy_above_that_mixture_meV_per_atom": 100}, "structure": {"cell": {"a": 8.466, "c": 4.455}, "sites": [["Sr", "2c", "1/3", "2/3", 0], ["Mg", "3f", 0.2056, 0, 0], ["Mg", "3g", 0.7052, 0, 0.5], ["Au", "3g", 0.3803, 0, 0.5]], "relaxed_in": "r²SCAN", "before_relaxation": {"source": "a calculated one from the Alexandria database", "space_group": "P-62m", "cell": {"a": 8.526, "c": 4.468}, "sites": [["Sr", "2c", "1/3", "2/3", 0], ["Mg", "3f", 0.2038, 0, 0], ["Mg", "3g", 0.7069, 0, 0.5], ["Au", "3g", 0.382, 0, 0.5]]}}, "notes_on_the_results": {"notes": ["No moments survive from a start with parallel spins."]}, "run_times": {"relaxation_and_ground_state": ["The learned potential PET-MAD, first guess at the structure, which DFT may not use (11 atoms): 11 s on 4 vCPUs (Intel Xeon).", "Our DFT code, r²SCAN single point, 4 runs (11 atoms): from 16 s (200 k-points, light settings) to 32 s (200 k-points, spin-polarised, light settings) on 4 vCPUs (Intel Xeon), summing to 1.8 min.", "Our DFT code, r²SCAN relaxation, 2 runs (11 atoms, 4 steps): 6 s (225 k-points) and 16 s (396 k-points) on 16 vCPUs.", "Our DFT code, r²SCAN single point with band energies (11 atoms, 225 k-points, bands at 98 k-points): 28 s on 16 vCPUs (Intel Xeon).", "Our DFT code, r²SCAN single point with density of states (11 atoms, 112 k-points, 896-point k-mesh for the density of states): 49 s on 4 vCPUs (Intel Xeon).", "Our DFT code, r²SCAN+SOC single point with density of states (11 atoms, 112 k-points, 896-point k-mesh for the density of states): 68 s on 16 vCPUs (Intel Xeon).", "Together these used 43 vCPU-minutes."]}}